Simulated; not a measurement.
{"formula": "Rb8Sb2Se", "space_group": "Immm", "property": "Bader charges", "method": {"name": "r²SCAN+rVV10, with Bader's analysis of the density", "program": "our DFT code", "known_error": "In our tests on over 100 crystals, our DFT code's and VASP's mean charges of an element differed by 0.01 e in the median, and by about 0.3 e at most, in perchlorates, where our DFT code's match a calculation with all the electrons."}, "notes": ["A Bader charge is not an oxidation state: in a salt it's usually smaller, and in an alloy it also counts how the atoms share the space.", "Our own script averages the atoms' charges, and gives any maximum of the density on a bond between two like atoms of a non-metal or metalloid to those atoms.", "The values leave out spin–orbit coupling.", "The remaining notes are on the crystal's structure and ground state.", "Without spin–orbit coupling, a narrow gap in r²SCAN+rVV10 of a compound of Sb, Te, Hg or Tl can be too wide as well as too narrow."], "values": {"mean_charges_e": {"Rb": 0.7, "Sb": -2.01, "Se": -1.55}, "mean_basin_volumes_Å3": {"Rb": 32.6, "Sb": 71.6, "Se": 57.5}}, "structure": {"cell": {"a": 6.119, "b": 8.286, "c": 18.521}, "sites": [["Rb", "4g", 0, 0.2593, 0], ["Rb", "4i", 0, 0, 0.195], ["Rb", "8l", 0, 0.2448, 0.3562], ["Sb", "4j", 0.5, 0, 0.3228], ["Se", "2b", 0, 0.5, 0.5]], "relaxed_in": "r²SCAN+rVV10", "starting_structure": "a calculated one from the Alexandria database"}, "ground_state": {"method": "r²SCAN+rVV10", "program": "our DFT code", "energy_above_hull_meV_per_atom": 12, "magnetic_order": "none"}, "run_times": {"this_property": ["Our DFT code, r²SCAN+rVV10 single point with Bader charges (11 atoms, 72 k-points): 46 s on 4 vCPUs (Intel Xeon)."]}}